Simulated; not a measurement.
{"formula": "Cu", "space_group": "Fm-3m", "property": "sound speeds, the Debye temperature, and rough estimates of the thermal conductivity", "method": {"name": "Christoffel's equation for sound, starting from the crystal as relaxed in vdW-DF2", "program": "VASP 6.6.1", "run_in": "vdW-DF2", "by_quantity": ["Debye temperature, longitudinal speed of sound, transverse speed of sound: vdW-DF2, from the elastic constants"], "in_general": "The elastic constants, from strained cells in the ground state's own method, give the speeds and the Debye temperature. Cahill's model gives the conductivity of a glass, and Slack's formula a rough one for the crystal, with no scattering calculated and the anharmonicity guessed from Poisson's ratio. In our test on 51 measured crystals, with r²SCAN's elastic constants, Slack's was typically off by a factor of 2.6, either way. The ground state's own program gives the stresses. Our own scripts fit the elastic constants to them, and apply the published formulas."}, "values": {"longitudinal_sound_speed_of_a_polycrystal_in_km/s": 4.27, "shear_sound_speed_of_a_polycrystal_in_km/s": 2.02, "Debye_mean_of_the_sound_speeds_in_km/s": 2.24, "highest_sound_speed_in_any_direction_in_km/s": 4.57, "lowest_sound_speed_in_any_direction_in_km/s": 1.5, "acoustic_impedance_of_a_polycrystal_in_MRayl": 34.1, "Debye_temperature_from_the_elastic_constants_in_K": 282, "least_lattice_thermal_conductivity_at_300_K_by_Cahill's_model_in_W/(m_K)": 0.76, "lattice_thermal_conductivity_at_300_K_by_Slack's_formula_in_W/(m_K)": null}, "structure": {"cell": {"a": 3.754}, "sites": [["Cu", "4a", 0, 0, 0]], "relaxed_in": "vdW-DF2", "starting_structure": "a measured one from the Crystallography Open Database"}, "notes_on_the_results": {"notes": ["Sound, from the elastic constants by VASP's vdW-DF2: in a polycrystal 4.27 km/s lengthwise and 2.02 in shear, from a bulk modulus of 102 GPa, a shear modulus of 32.5 GPa and a density of 7.98 g/cm³. Its acoustic impedance is 34.1 MRayl.", "The three waves' speeds in km/s are 3.98, 2.46 and 2.46 along a. Over all directions they range from 1.50 to 4.57.", "Debye temperature: 282 K, from a mean speed of 2.24 km/s, which is over the single crystal's directions and weights the slowest waves most.", "Cahill's model gives 0.76 W/(m K) at 300 K for the conductivity that its lattice would have as a glass, which is roughly the least that it could have.", "In vdW-DF2 it is a metal, whose electrons carry and scatter heat, so Slack's estimate is left out."]}, "run_times": {"this_calculation": ["The learned potential PET-OMat, finite-difference Hessian to precondition DFT's relaxation, 2 runs (1 atom): 1 s each on 4 vCPUs (AMD EPYC).", "VASP, vdW-DF2 relaxation in a fixed cell for the elastic constants, 2 runs (1 atom, 31×31×31 k-mesh, 1 step): 85 to 93 s each on 16 vCPUs (AMD EPYC).", "Together these used 48 vCPU-minutes."]}}